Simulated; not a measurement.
{"formula": "HfNiSn", "space_group": "F-43m", "property": "the elastic constants, and the bulk, shear and Young's moduli", "method": {"name": "small strains, starting from the crystal as relaxed in AM05", "program": "VASP 6.6.1", "run_in": "AM05", "as_run": ["VASP strained the relaxed crystal, in AM05."], "in_general": "The cell is strained slightly along each independent direction, its atoms are relaxed, and the elastic constants are read from the stresses, in the ground state's own method and magnetic order. The moduli are Hill's means for a dense polycrystal at 0 K. They say how a perfect crystal gives at first, and nothing of when it yields or breaks. Our DFT code, VASP or ABINIT gives the forces and stresses, and our own scripts fit the constants to them. Outside our DFT code they also relax the atoms, and they correct VASP's stress for its cutoff."}, "notes": ["VASP strained the relaxed crystal, in AM05."], "values": {"bulk_modulus_in_GPa": 141, "shear_modulus_in_GPa": 85, "Young's_modulus_in_GPa": 212}, "structure": {"cell": {"a": 6.033}, "sites": [["Hf", "4a", 0, 0, 0], ["Ni", "4c", 0.25, 0.25, 0.25], ["Sn", "4b", 0.5, 0.5, 0.5]], "relaxed_in": "AM05", "starting_structure": "a calculated one from the Materials Project"}, "notes_on_the_results": {"notes": ["Elastic constants in GPa (atoms relaxed under strains of about 1%): C₁₁ = 267, C₁₂ = 77.6, C₄₄ = 79.4.", "A polycrystal, by Hill's mean: bulk modulus 141 GPa, shear modulus 85.1 GPa, Young's modulus 212 GPa, Poisson's ratio 0.25."]}, "run_times": {"this_calculation": ["The learned potential PET-OMat, finite-difference Hessian to precondition DFT's relaxation, 2 runs (3 atoms): 10 to 12 s each on 4 vCPUs (AMD EPYC).", "VASP, AM05 relaxation in a fixed cell for the elastic constants, 2 runs (3 atoms, 17×17×17 k-mesh, 3 steps): 4.9 to 5.0 min each on 16 vCPUs (Intel Xeon).", "Together these used 2.6 vCPU-hours."]}}